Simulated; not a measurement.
{"formula": "K2CuBr2Cl2", "space_group": "Fmmm", "property": "refractive index and optical absorption", "method": {"name": "r²SCAN+rVV10 by independent particles, moved to HSE06's gap, without excitons, local fields, phonons or spin–orbit coupling", "program": "dft", "known_error": "We have no test on magnets, and in our tests on 54 other crystals with direct gaps over 1.2 eV, it missed the refractive index measured below the gap by 3% on average."}, "notes": ["The onsets share the error of HSE06's gap. In our tests on 44 magnetic insulators of 3d metals, HSE06 missed the measured gap, mostly an edge of absorption, by 0.7 eV on average, and was usually too wide.", "The remaining notes are on the crystal's structure and ground state.", "Without a U, the gap in r²SCAN+rVV10 of a compound with moments on an open d shell can be several times too narrow.", "r²SCAN+rVV10 can choose the wrong magnetic order, or give one to a crystal that really has none."], "caution": "Some of these results are doubtful; see the notes after them.", "values": {"refractive_index_at_long_wavelengths": 1.76, "electronic_permittivity": 3.1, "refractive_index_at_589_nm": 1.9, "refractive_index_at_589_nm_by_polarisation": {"along a": 1.61, "along b": 2.06, "along c": 1.99}, "birefringence_at_long_wavelengths": 0.281, "birefringence_at_589_nm": 0.452, "abbe_number": null, "onset_of_direct_absorption_at_1_per_μm_eV": 2.56, "onset_above_band_gap_eV": 0.18, "onset_of_direct_absorption_at_10_per_μm_eV": 2.57, "direct_absorption_at_589_nm_per_μm": 0, "efficiency_of_an_ideal_solar_cell_0.5_μm_thick_by_direct_absorption_percent": 6.8}, "structure": {"cell": {"a": 8.188, "b": 9.472, "c": 10.746}, "sites": [["K", "8f", 0.25, 0.25, 0.25], ["Cu", "4a", 0, 0, 0], ["Br", "8h", 0, 0.2589, 0], ["Cl", "8i", 0, 0, 0.2095]], "relaxed_in": "r²SCAN+rVV10", "starting_structure": "a calculated one from the Alexandria database"}, "ground_state": {"method": "r²SCAN+rVV10", "program": "dft", "energy_above_hull_meV_per_atom": 17, "magnetic_order": "antiferromagnetic"}, "notes_on_the_results": {"notes": ["Every transition is moved up by 1.42 eV, which makes the least direct gap 2.56 eV, as in HSE06. The band gap in HSE06 is 2.38 eV, and without phonons nothing is absorbed between the two.", "The transition across r²SCAN+rVV10's least direct gap is forbidden or nearly so: its Kane energy 2|p|²/m is under 0.01 eV. The first transition at that point whose mean Kane energy is 1 eV or more lies 2.83 eV higher. But absorption is strong just above that gap, so the transition across the least direct gap doesn't describe the edge.", "Some polarisation reaches 1 per μm at 2.56 eV, but from 4.46 to 5.04 eV none does, and only at 6.17 eV do they all. By axis, it is first reached at 6.08 eV along a, 2.56 eV along b and 2.56 eV along c. In between, the strongest absorption falls back to 0.00 per μm, at 2.87 eV.", "Up to 10 eV, the mean ε₂, smoothed by 0.1 eV, has peaks of 3.0 at 3.6 eV and 2.5 at 5.4 eV.", "The mean index rises by 0.8311 from 656 to 486 nm, for an Abbe number of 1.1, which doesn't count, since the crystal absorbs at or near those wavelengths.", "Sunlight (AM1.5G) offers 7.7 mA/cm² above the band gap of 2.38 eV, of which a film 500 nm thick on a mirror, with no reflection at its front, absorbs 3.6 by direct transitions. With only the radiative loss of a perfect absorber with that gap, a film's efficiency would be 6.8%. That is as uncertain as the absorption near the edge.", "The shift exceeds the gap that it corrects, so the strength of the absorption near the edge is uncertain. Where that absorption is strong, the index is uncertain too, even at long wavelengths. In a magnet one shift for all transitions is crude, and those within an ion's own shell, which colour many such crystals, are missing.", "A weaker band lies below the main absorption, and the onset at 1 per μm may be either's.", "The remaining notes are on the crystal's structure and ground state.", "A non-collinear magnetic order, of which none was calculated, is likely to be lower."]}, "run_times": {"this_property": ["HSE06 single point with band energies (14 atoms, 18 k-points, bands at 6 k-points, spin-polarised): 21 s on 16 vCPUs (AMD EPYC).", "r²SCAN+rVV10 single point with independent-particle optics (14 atoms, 108 k-points, 139 bands, k·p interpolation between the k-points, spin-polarised): 46 s on 16 vCPUs (AMD EPYC).", "r²SCAN+rVV10 single point with independent-particle optics (14 atoms, 108 k-points, 1 k-point for the optics, 23 empty bands, spin-polarised): 21 s on 16 vCPUs (AMD EPYC).", "Together these used 23 vCPU-minutes."]}}